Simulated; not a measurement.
{"formula": "UB4", "space_group": "P4/mbm", "property": "relaxed structure and ground state", "method": {"name": "r²SCAN+D3", "program": "dft", "in_general": "The crystal is relaxed with density functional theory in a plane-wave PAW code, using r²SCAN+D3, with spin. That is r²SCAN, a meta-GGA functional, with the D3(BJ) correction for dispersion forces. DFT starts from a learned potential's guess (PET-MAD or PET-OMat) where that lies near the starting structure, and from the starting structure too where the guess goes far. A few collinear magnetic orders are tried wherever a moment survives, and the relaxation keeps the starting symmetry unless such an order lowers it. All this is at 0 K, for perfectly ordered crystals, without zero-point energy, spin–orbit coupling or a Hubbard U. D3 adds an attraction between pairs of atoms, whose strength goes by their elements and their numbers of neighbours. It is used with Becke–Johnson damping and without its three-body term. D4 has one, but its pair terms differ too, since they depend on charges and have other fitted numbers. In the binding between layers, chains or molecules, that difference outweighed the triples in about half of 38 crystals that we compared. For some elements the pairs' strength can change abruptly with the number of neighbours, which put steps of up to 75 meV per atom in the energies of their measured crystals as we scaled the cells. Such steps turned up with Cr, Mn, Fe, Co, Ni, Ge, Mo, Tc, Ru, Pd, In, Sn, W, Re, Tl and Pb, though seldom with some of them.", "caveats": ["The moments on uranium are the spins alone, without the orbital moment, which opposes the spin and is usually as large or larger. The real moments on uranium, and their order, may be quite different, and in many such metals they vanish.", "Spin–orbit coupling, which is left out, splits the 5f bands of uranium, and DFT can miss strong correlation in them, so the real states at the Fermi level may be quite different.", "In our tests, r²SCAN's volumes for metals with moments on uranium ran from 4% too small to 7% too large."]}, "notes": ["A partly filled 5f shell has several states in r²SCAN, and a calculation can end in one that is up to 0.1 eV per atom above the lowest, with another gap and another ranking of the magnetic orders. In our tests, r²SCAN's volumes for metals with moments on uranium ran from 4% too small to 7% too large.", "The moments on uranium are the spins alone, without the orbital moment, which opposes the spin and is usually as large or larger. The real moments on uranium, and their order, may be quite different, and in many such metals they vanish.", "Uranium has no stable isotope, so this crystal is radioactive."], "caution": "Some of these results are doubtful; see the notes after them.", "structure": {"cell": {"a": 7.065, "c": 3.99}, "sites": [["U", "4g", 0.188, 0.688, 0], ["B", "4e", 0, 0, 0.2002], ["B", "4h", 0.4124, 0.9124, 0.5], ["B", "8j", 0.0381, 0.1776, 0.5]], "relaxed_in": "r²SCAN+D3", "starting_structure": "a measured one from the Crystallography Open Database", "before_relaxation": {"space_group": "P4/mbm", "cell": {"a": 7.08, "c": 3.978}, "sites": [["U", "4g", 0.19, 0.69, 0], ["B", "4e", 0, 0, 0.213], ["B", "4h", 0.414, 0.914, 0.5], ["B", "8j", 0.042, 0.174, 0.5]]}}, "values": {"volume_Å3_per_atom": 9.96, "density_g_per_cm3": 9.38, "formation_energy_eV_per_atom": -0.556, "band_gap_eV": 0.0, "magnetic_order": "antiferromagnetic", "net_spin_moment_μB_per_formula_unit": 0.0, "largest_atomic_spin_moment_μB": 1.79}, "measured": ["Measured at an unlisted temperature: a = 7.080 Å and c = 3.978 Å (Blum and Bertaut, Acta Crystallographica, 1954; COD 1008113). The relaxed volume is 0.1% smaller. In the measured cell, the relaxed fractional coordinates put every atom within 0.06 Å of its measured place."], "notes_on_the_results": {"notes": ["Relaxed UB₄: space group P4/mbm, 20 atoms in the primitive cell, 9.96 Å³ per atom, 9.38 g/cm³", "Neighbours: U has 18 B at 2.69 to 3.00 Å and 5 U (4 at 3.64 and 1 at 3.76 Å). B1 has 5 B (1 at 1.60 and 4 at 1.75 Å) and 4 U at 2.69 Å. B2 has 3 B (2 at 1.70 and 1 at 1.75 Å) and 6 U (4 at 2.88 and 2 at 3.00 Å). B3 has 5 B (1 at 1.70, 2 at 1.75 and 2 at 1.82 Å) and 4 U (2 at 2.73 and 2 at 2.78 Å).", "Formation energy: −0.556 eV per atom, from α-U (space group Cmcm) and α-rhombohedral B (space group R-3m).", "Magnetism: antiferromagnetic, with no net moment. Spins are opposed in half of the U–U pairs at 3.64 Å and in all at 3.76 Å. The spins form alternating (101) layers, 1.7 Å apart. The moments within atomic spheres, whose radii are about 0.4 of each atom's shortest bond and so grow with it, are U ±1.79 μB.", "This is the lowest state found from 12 collinear starts. On the structure relaxed from parallel spins, rougher runs with fewer k-points give the states these energies in meV per U, by the share of U–U pairs that are opposed: this order (half at 3.63 Å, all at 3.75 Å and none at 4.00 Å), −30; half at 3.63 Å, all at 3.75 Å and all at 4.00 Å, −27; none at 3.63 Å, none at 3.75 Å and all at 4.00 Å, −23; all at 3.63 Å, none at 3.75 Å and all at 4.00 Å, −15.3; parallel, 0. With each relaxed and with the full k-points, this state lies 36 meV per U below parallel spins. The list leaves out further states, from +0.5 up.", "The fillings of the 5f orbitals in these states weren't compared, so some of the difference between them may not be a coupling of the spins. A test from parallel spins can end in the filling that they have here, and so can't rule that out.", "This order shifts atoms by up to 0.01 Å, which is averaged out in the structure above.", "Band gap (r²SCAN+D3): none, as the valence and conduction bands overlap, by at least 0.14 eV. The density of states at the Fermi level, averaged over about 0.1 eV, is 0.28 per eV per atom. Spin–orbit coupling, which is left out, splits the 5f bands of uranium, and DFT can miss strong correlation in them, so the real states at the Fermi level may be quite different."]}, "run_times": {"this_calculation": ["r²SCAN+D3 single point, 4 runs (20 atoms): from 19 s (160 k-points, light settings) to 90 s (192 k-points, spin-polarised, light settings) on 4 vCPUs (Intel Xeon), summing to 3.6 min.", "r²SCAN+D3 single point, 13 runs (spin-polarised): from 16 s (20 atoms, 160 k-points, light settings) to 6.5 min (20 atoms, 450 k-points) on 16 vCPUs, summing to 15 min.", "r²SCAN+D3 relaxation, 3 runs (20 atoms, 192 k-points, spin-polarised): from 91 s to 6.0 min (both of those: 7 steps) on 16 vCPUs, summing to 10 min.", "r²SCAN+D3 single point with band energies, 4 runs (20 atoms, 450 k-points, spin-polarised): from 3.3 min (bands at 22 k-points) to 8.2 min (bands at 644 k-points) on 16 vCPUs, summing to 19 min.", "s-dftd3, D3 dispersion energies at several volumes (20 atoms): 1 s on 4 vCPUs (AMD EPYC).", "Together these used 12 vCPU-hours."]}}